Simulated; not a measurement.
{"step": "Si–H → H in one of that atom's back bonds", "site": "a dangling bond on Si, backed by two Si and one O", "place": "0.6 Å into the Si from interface 2, the lower (001) face of Si under HfSiO₄", "stack": "HfSiO₄ on Si(001)", "series": ["the step X–H → H in one of that atom's back bonds (X is the site's own atom), at the dangling bonds in a stack of HfSiO₄ on Si(001)"], "model": "The clean cell has 234 atoms and is 10.9 × 10.9 Å in the plane. It repeats 17 Å of Si and 16 Å of amorphous HfSiO₄, with no vacuum. The cell is a periodic stack of 17 Å of Si(001), at its own r²SCAN lattice in the plane, and 16 Å of amorphous HfSiO₄, of about 5.5 g/cm³. The channel's two faces have 24 Si–O and 4 Si–H bonds, and 2 Si–Si between their own atoms. The film has just enough oxygen to close every shell. The learned potentials NEP89 and PET-MAD melted the film and cooled it over about 160 ps, with restraints that kept the faces' chosen bonds, the layers and a small dipole, and kept it from crystallising. It was chosen from several such quenches for a clean gap and a weak field in the channel, in r²SCAN. r²SCAN made and undid 24 defects in it, to let it settle, and relaxed its atoms and its period. A real interface has many local structures, and this is only one model.", "method": "Plane-wave PAW DFT in our DFT code, with waves that fade out about a cutoff of 510 eV and end at 561, the one k-point (¼, ¼, ¼) and 0.01 eV of Gaussian smearing. A model of springs sketched routes for this step, with its possible partners and the sides from which they meet. A learned potential followed those, and proposed 2 routes. The meta-GGA r²SCAN took a single point at each one's top, and relaxed the ends of each, with all atoms free in a fixed lattice. It ran a climbing-image nudged elastic band of five inner images on 2 of them, and the one with about the lowest top is given, with a preference for the named bonds and for low ends. The screened hybrid HSE06 then relaxed that route's ends and band again. The values in the double range-separated hybrid HISS are single points on HSE06's structures. The values in the GGA RPBE are single points on r²SCAN's structures. The periodic images of each stage's fitted dipole are removed by this study's own model of layered dielectrics. Every functional's start, top and end were solved with a search for lower electronic states. This is one step at one site of one model, and another mechanism can be lower. The energies have no vibrations, tunnelling or temperature.", "known_errors": "Against 10 measured activation energies of H₂'s reaction with dangling bonds and of the H's loss, with zero-point terms, HSE06 was 0.35 eV off on average (16% of their size). That missed our marks, but beat predicting no change between like cases. The others' mean misses were: HISS 0.36 eV (17%), r²SCAN 0.39 eV (18%). At the Si and Ge of a channel, its barriers counted from H₂ in the gas were on average 0.33 eV too low (21%), and its energies to free an H atom 0.48 eV too high (18%). Some of the measured barriers count from H₂ dissolved in the oxide, which could move that first error by 0.1 eV (6%) either way. Those are all in Si, SiGe, SiC or SiO₂, and no other material's, passivant's or step's energy was checked. In 162 cases drawn at random, a wider search from another seed found a top over 0.1 eV lower in r²SCAN for 11, by up to 1.05 eV (65% of its barrier). In 124 cases, VASP's r²SCAN barrier on the same structures differed by 0.01 eV on average (0.9%).", "conventions": "The reaction energy is the end's less the start's. Each is this route's own local minimum, with the reactants or the products side by side, and their lowest form can lie well under it. Atoms keep their numbers in the clean stack, but for added ones and the site's own H, which follow those, and z runs across the layers. Each near atom is given in one periodic image, so a bond may cross the cell's edge. An IAO charge is an atom's charge in our DFT code's intrinsic atomic orbitals.", "bonds_in_HSE06": {"broken": ["Si2–Si9"], "formed": ["Si9–H235"]}, "barrier_eV": {"HSE06": 2.11, "HISS": 2.3, "r²SCAN": 2.02, "RPBE": 1.92}, "reverse_barrier_eV": {"HSE06": 0.12, "HISS": 0.18, "r²SCAN": 0.09, "RPBE": 0.03}, "reaction_energy_eV": {"HSE06": 1.99, "HISS": 2.12, "r²SCAN": 1.93, "RPBE": 1.89}, "agreement_of_the_functionals": {"spread_of_the_barrier": "0.38 eV, or 18% of HSE06's barrier", "all_give_the_reaction_energy_one_sign": true}, "paths": {"HSE06": {"distance_along_it_angstrom": [0.0, 0.42, 0.91, 1.42, 1.88, 2.21, 2.54], "uncorrected_energy_eV": [0.0, 0.06, 0.4, 1.45, 2.11, 2.02, 1.99], "lengths_angstrom": {"Si2–Si9": [2.32, 2.3, 2.28, 2.42, 2.72, 2.93, 3.03], "Si9–H235": [3.17, 3.02, 2.65, 2.15, 1.81, 1.63, 1.59]}}, "r²SCAN": {"distance_along_it_angstrom": [0.0, 0.43, 0.94, 1.39, 1.89, 2.2, 2.52], "uncorrected_energy_eV": [0.0, 0.06, 0.44, 1.32, 2.02, 1.95, 1.93], "lengths_angstrom": {"Si2–Si9": [2.32, 2.3, 2.29, 2.41, 2.74, 2.93, 3.02], "Si9–H235": [3.17, 3.02, 2.62, 2.18, 1.81, 1.64, 1.6]}}}, "hydrogen's_vibrations_in_r²SCAN": {"moving_atoms_with_all_others_held": ["H235"], "harmonic_modes_per_cm": {"start": [648, 731, 2234], "top": [252, 723, 1844], "end": [575, 1023, 1677]}, "note": "The top's unstable mode needs atoms that are held here, so it isn't among these, and the top's zero-point term keeps a mode too many.", "zero_point_energy_to_add_eV": {"barrier": {"H": -0.049, "D": -0.035}, "reverse_barrier": {"H": -0.028, "D": -0.02}, "reaction_energy": {"H": -0.021, "D": -0.015}}}, "rates": {"about": "Estimates as (kT/h) exp(−barrier/kT), with any zero-point term above, and with no entropy or tunnelling. They are for atoms that already lie as at that end, so the supply of a reactant isn't in them. A barrier under 0.15 eV has none, nor has a path with no top between its ends, or an end that is held or that lies over a dip. The isotope ratio is from the harmonic partition functions of the modes above. An error of 0.1 eV is a factor of 18 at 125 °C, and of 6 at 400 °C.", "forward at 125 °C": {"log10_per_second": {"HSE06": -13.2, "HISS": -15.6, "r²SCAN": -12.0, "RPBE": -10.8}, "spread_in_decades": 4.8, "rate_over_that_with_D_for_every_moving_H": 1.3}, "forward at 400 °C": {"log10_per_second": {"HSE06": -2.3, "HISS": -3.7, "r²SCAN": -1.6, "RPBE": -0.9}, "spread_in_decades": 2.8, "rate_over_that_with_D_for_every_moving_H": 1.1}, "reverse at 125 °C": {"log10_per_second": {"HISS": 11.0}, "rate_over_that_with_D_for_every_moving_H": 1.1}, "reverse at 400 °C": {"log10_per_second": {"HISS": 12.0}, "rate_over_that_with_D_for_every_moving_H": 1.0}}, "electrons_in_HSE06": {"gap of Si, eV": 1.13, "start": {"iao_charges": {"H235": -0.12, "Si2": 0.67, "Si9": -0.17}}, "top": {"iao_charges": {"H235": -0.03, "Si2": 0.43, "Si9": -0.04}, "localised orbitals over the valence edge of Si": [{"eV": -0.16, "spin": "both", "filling": 1.0, "largest_shares": {"Si2": 0.28, "Si9": 0.12, "H235": 0.08, "Si10": 0.06}}]}, "end": {"iao_charges": {"H235": -0.1, "Si2": 0.43, "Si9": 0.08}, "localised orbitals over the valence edge of Si": [{"eV": -0.32, "spin": "both", "filling": 1.0, "largest_shares": {"Si2": 0.28, "Si10": 0.13, "O117": 0.06, "H235": 0.05}}]}}, "ends_in_HSE06": {"start": [{"atom": "H235", "bonds_angstrom": {"Si2": 1.476}}, {"atom": "Si2", "bonds_angstrom": {"H235": 1.476, "O117": 1.648, "Si9": 2.318, "Si10": 2.32}, "bond_angles_degrees": [106.5, 107.2, 107.9, 108.0, 111.3, 115.6]}, {"atom": "Si9", "bonds_angstrom": {"Si2": 2.318, "Si17": 2.328, "Si18": 2.331, "Si1": 2.337}, "bond_angles_degrees": [101.4, 102.3, 109.1, 110.0, 115.4, 117.5]}], "end": [{"atom": "H235", "bonds_angstrom": {"Si9": 1.588, "Si2": 1.672}, "bond_angles_degrees": [136.4]}, {"atom": "Si2", "bonds_angstrom": {"O117": 1.653, "H235": 1.672, "Si10": 2.386}, "bond_angles_degrees": [95.6, 101.1, 103.1]}, {"atom": "Si9", "bonds_angstrom": {"H235": 1.588, "Si18": 2.322, "Si17": 2.332, "Si1": 2.338}, "bond_angles_degrees": [91.8, 98.1, 103.0, 118.6, 120.3, 122.6]}]}, "near_atoms_in_HSE06_angstrom": {"start": {"H235": [1.01, 0.63, -0.84], "Si2": [0.32, 1.33, 0.26], "Si9": [-0.92, -0.15, 1.56], "O117": [-0.76, 2.38, -0.41], "O119": [-1.7, -1.71, -1.11], "Si1": [-2.5, -1.21, 0.2], "O210": [0.9, -0.93, -2.56], "Si18": [0.51, -1.56, 2.73], "Hf230": [-0.48, -2.4, -2.43], "Si10": [1.89, 2.59, 1.41], "O118": [-3.6, -0.13, -0.34], "Si12": [1.88, -2.92, 1.36], "Si17": [-2.27, 1.29, 2.79], "Si228": [1.63, 0.09, -3.59], "Si3": [-1.71, 3.67, -0.03], "O148": [1.74, 1.7, -3.29], "O123": [3.18, -2.23, -1.59], "Si26": [1.85, -0.17, 4.07], "Si20": [0.55, 3.87, 2.89], "O121": [-1.61, 4.49, -1.44], "Si25": [-0.88, 2.54, 4.18], "Si7": [2.87, 4.21, -0.06], "Si27": [-0.88, -2.92, 4.07], "Si30": [-3.63, -0.13, 4.1]}, "top, those over 0.1 Å from the start": {"H235": [0.0, 0.0, 0.0], "Si2": [0.51, 1.45, -0.14], "O117": [-0.86, 2.35, -0.37]}, "end, those over 0.1 Å from the start": {"H235": [-0.05, 0.12, 0.38], "Si2": [0.49, 1.52, -0.35], "Si9": [-0.99, -0.25, 1.61], "O117": [-0.93, 2.35, -0.18], "Si10": [1.81, 2.54, 1.36]}}, "other_routes_in_r²SCAN": ["Its top lies 0.02 eV over the given one's."], "run_times": ["r²SCAN relaxation in our DFT code (234 atoms): 97 s on 16 vCPUs (AMD EPYC).", "r²SCAN single point with a search for lower states in our DFT code, 4 runs (234 atoms): 191 to 446 s each on 16 vCPUs (AMD EPYC).", "sketches of the reaction's routes from a model of springs: 3 s on 2 vCPUs (Intel Xeon).", "searches for saddles and their ends with a learned potential, and not DFT (234 atoms): 17 s on one shared H100.", "r²SCAN single point in our DFT code, 2 runs (234 atoms): 45 s each on 16 vCPUs (AMD EPYC).", "r²SCAN relaxation of a reaction's end in our DFT code, 4 runs (234 atoms): 84 to 213 s each on 16 vCPUs (AMD EPYC, Intel Xeon, Intel Xeon 6975P-C).", "r²SCAN elastic band in our DFT code, 2 runs (234 atoms): 691 to 708 s each on 16 vCPUs (AMD EPYC).", "HSE06 relaxation in our DFT code (234 atoms): 419 s on 16 vCPUs (AMD EPYC).", "HSE06 single point with a search for lower states in our DFT code (234 atoms): 46 s on one H200.", "HSE06 relaxation of a reaction's end in our DFT code, 2 runs (234 atoms): 432 to 695 s each on 16 vCPUs (AMD EPYC, Intel Xeon Platinum 8124M).", "HSE06 elastic band in our DFT code (234 atoms): 81 s on one H100.", "HSE06 single point with a search for lower states in our DFT code, 3 runs (234 atoms): 48 to 49 s each on one H100.", "HISS single point with a search for lower states in our DFT code, 4 runs (234 atoms): 67 to 94 s each on one H100.", "RPBE single point with a search for lower states in our DFT code, 4 runs (234 atoms): 99 to 210 s each on 16 vCPUs (AMD EPYC, Intel Xeon).", "r²SCAN displacements of hydrogen in our DFT code, 3 runs (234 atoms): 176 to 246 s each on 16 vCPUs (AMD EPYC)."]}